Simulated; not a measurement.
{"formula": "BeSiN2", "space_group": "Pna2_1", "property": "relaxed structure and ground state", "method": {"name": "r²SCANh", "program": "dft", "in_general": "The crystal is relaxed with density functional theory in a plane-wave PAW code, using r²SCANh, a hybrid of r²SCAN with a tenth of exact exchange, with spin. DFT starts from a learned potential's guess (PET-MAD or PET-OMat) where that lies near the starting structure, and from the starting structure too where the guess goes far. A few collinear magnetic orders are tried wherever a moment survives, and the relaxation keeps the starting symmetry unless such an order lowers it. All this is at 0 K, for perfectly ordered crystals, without zero-point energy, spin–orbit coupling, a Hubbard U or long-range dispersion forces. Here r²SCAN relaxes each crystal first and searches its magnetic orders. r²SCANh then relaxes it again on a coarser k-mesh, and its energy is corrected to the usual mesh by the change that r²SCAN shows between the two. That leaves an error of about 2 meV per atom in an insulator, and up to 20 in a metal. Where both functionals give a crystal no moments and a gap of over 0.15 eV, and r²SCAN shows that the coarser mesh displaces its structure, that is corrected in the same way."}, "values": {"volume_Å3_per_atom": 8.28, "density_g_per_cm3": 3.26, "formation_energy_eV_per_atom": -1.421, "band_gap_eV": 6.55, "least_direct_gap_eV": 6.71, "magnetic_order": "none"}, "structure": {"cell": {"a": 4.962, "b": 5.729, "c": 4.662}, "sites": [["Be", "4a", 0.0829, 0.1252, 0], ["Si", "4a", 0.0853, 0.6251, -0.0004], ["N", "4a", 0.0847, 0.1282, 0.3796], ["N", "4a", 0.079, 0.622, 0.374]], "relaxed_in": "r²SCANh", "starting_structure": "a measured one from the Crystallography Open Database", "before_relaxation": {"space_group": "Pna2_1", "cell": {"a": 4.977, "b": 5.747, "c": 4.674}, "sites": [["Be", "4a", 0.083, 0.125, 0], ["Si", "4a", 0.083, 0.625, 0], ["N", "4a", 0.083, 0.125, 0.376], ["N", "4a", 0.083, 0.625, 0.376]]}}, "measured": ["Measured at an unlisted temperature: a = 4.977 Å, b = 5.747 Å and c = 4.674 Å (Eckerlin, Zeitschrift für anorganische und allgemeine Chemie 353, 225, 1967; COD 1535904). The relaxed volume is 0.9% smaller. In the measured cell, the relaxed fractional coordinates put every atom within 0.03 Å of its measured place."], "notes_on_the_results": {"notes": ["Relaxed BeSiN₂: space group Pna2_1, 16 atoms in the primitive cell, 8.28 Å³ per atom, 3.26 g/cm³", "Neighbours: Be has 4 N (2 at 1.76, 1 at 1.77 and 1 at 1.78 Å) [BeN₄ tetrahedron]. Si has 4 N (1 at 1.73, 2 at 1.74 and 1 at 1.75 Å) [SiN₄ tetrahedron]. N1 has 2 Si at 1.73 and 1.74 Å and 2 Be at 1.76 and 1.77 Å. N2 has 2 Si at 1.74 and 1.75 Å and 2 Be at 1.76 and 1.78 Å. The shortest Be–Si distance is 2.85 Å, Be–Be 2.86 Å and Si–Si 2.86 Å.", "Formation energy: −1.421 eV per atom, from hcp Be (space group P6_3/mmc), Si (space group Fd-3m) and N₂ molecules.", "Magnetism: no moments.", "r²SCAN had relaxed the crystal to 8.33 Å³ per atom.", "Band gap (r²SCANh): 6.55 eV, indirect, from Γ to a point near k = (0, 0.35, 0). The least direct gap is 6.71 eV, at a point near k = (0, 0.28, 0). On this structure r²SCAN's gap is 5.81 eV, and its least direct gap is 5.97 eV. Here k is in the reciprocal axes of the conventional cell."]}, "run_times": {"this_calculation": ["r²SCAN single point, 4 runs (16 atoms): from 6 s (72 k-points, spin-polarised) to 27 s (300 k-points) on 4 vCPUs (AMD EPYC), summing to 52 s.", "r²SCAN relaxation (16 atoms, 72 k-points, 5 steps): 6 s on 4 vCPUs (AMD EPYC).", "r²SCANh relaxation (16 atoms, 36 k-points, 5 steps): 22 s on 16 vCPUs (AMD EPYC).", "r²SCAN single point with band energies, 3 runs (16 atoms, 72 k-points): from 9 s (bands at 24 k-points) to 29 s (bands at 95 k-points) on 4 vCPUs (AMD EPYC), summing to 49 s.", "r²SCANh single point with band energies (16 atoms, 54 k-points, bands at 3 k-points): 18 s on 16 vCPUs (Intel Xeon).", "Together these used 18 vCPU-minutes."]}}